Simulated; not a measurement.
{"reaction": "[Ge(HO₂)(OH)₃(H₂O)] + H₂O₂ ⇌ [Ge(HO₂)₂(OH)₂(H₂O)] + H₂O", "what": "Exchange of hydroxide, oxide or water for H₂O₂, to give Ge(IV) with 2 × peroxide, at a net charge of 0", "ligand": {"name": "peroxide", "as_a_neutral_molecule": "H₂O₂", "SMILES_without_its_movable_protons,_and_with_its_donors_numbered": "[O-:1][O-:2]"}, "about": "An equilibrium in water at 25 °C and infinite dilution, of the sort that decides what wet etches, cleans and polishes dissolve and keep in solution. A complex here has one central atom, and is given in its lowest form found, with whatever number of bound waters that has. Ions and ligands are crossed to fill series, so many of these species would really precipitate, polymerise or react further, or form too slowly to be seen, and none of that is considered.", "series": ["Exchange of hydroxide, oxide or water for H₂O₂, to give M(IV) with 2 × peroxide, at a net charge of 0", "Exchange of hydroxide, oxide or water for L, with a charge of 0, to give Ge(IV) with 2 × L, at a net charge of 0", "Exchange of hydroxide, oxide or water for H₂O₂, to give Ge(IV) with n × peroxide, at a net charge of 0", "Exchange of hydroxide, oxide or water for H₂O₂, to give Ge(IV) with 2 × peroxide, at a net charge of q"], "method": {"solvent": "There are two models of the water, both inside a continuum. The fuller one gives each solute 12 explicit outer waters, beyond any that are bound to its centre. The other has no outer waters. The continuum has no hydrogen bonds, and hydrates small or highly charged ions too weakly, so without outer waters a reaction that neutralises charge is often too favourable by many powers of ten.", "structures": "The learned potential OrbMol-v2, with a cheap continuum and corrections from DFT, searched the number of bound waters, the donors, the protons' places, the shape and the conformation. The lowest forms were then relaxed in B3LYP-D4 by PySCF, in C-PCM water with SMD's radii, with def2-SVP on H to F, def2-TZVP on heavier atoms (less the main groups' f functions), and diffuse functions on N, chalcogens and halogens. They were ranked by their free energy in ωB97M-V, the main method, less 8 kJ/mol for each bound water, which is our estimate of its gain from outer waters. The lowest was given outer waters, as were any close second and any likely form with one or two more bound waters, which may last only among outer ones. The lowest of those was then taken, by that method and the potential's vibrations, or by DFT's own where those were in doubt. It's used in every method. The model with no outer waters uses the form from which that cluster was begun, which needn't be its own lowest. Except under its clusters, a species is described below as it is with no outer waters.", "outer_waters": "The learned potential searched about 250 arrangements of the outer waters on that form, and B3LYP-D4 relaxed the whole of the likeliest cluster in which the solute keeps its protons and ligands. Its vibrations are from one-sided differences of DFT's forces, less the potential's estimate of their anharmonic error. A solute X has the chemical potential of X(H₂O)₁₂, less that of (H₂O)₁₂ at a twelfth of the liquid's concentration. One minimum so stands for the liquid's many arrangements. Bound waters may come off as it relaxes, which leaves more than 12 outer ones, and those further ones are subtracted at water's own chemical potential. The solute's conformation isn't searched again among the waters, so it may keep an inner hydrogen bond that they would really open. A free ligand, or an ion with only water's ligands, usually has the mean of two or three independent searches. Any CCSD(T) value with outer waters is ωB97M-V's, plus what CCSD(T) changes in the reaction without them, in which each proton is for this counted as H₃O⁺ less H₂O. There is none if a species has another form among the waters.", "free_energies": "All methods share the terms for nuclear motion: a rigid rotor with B3LYP-D4's unscaled harmonic vibrations, from differences of its forces, with Grimme's free-rotor entropy for modes under about 100 cm⁻¹. Small imaginary wavenumbers, which waters' nearly free turns often give, count as real. The terms include the spin's multiplicity and the symmetry number, which for a complex and its clusters is that of its donors on the nearest ideal polyhedron, halved if it's chiral and its ligand isn't. A linear complex has the whole molecule's, if that is larger. Other forms, conformers and orbital degeneracy aren't counted. Solutes are at 1 mol/L, and water is the pure liquid.", "energies": "Final energies are single points by PySCF, in the def2-TZVPD basis with density fitting, in SMD's continuum of water at 25 °C, with SMD18's radii for Br and I and at least 2 Å for each metal. Elements past Kr have def2's scalar-relativistic core potentials, and there is no other relativity, no spin–orbit coupling and no counterpoise correction. The second continuum is C-PCM, with 1.2 times the van der Waals radii (1.32 Å for H, and at least 2.4 Å for metals) and no surface tensions. The values in a vacuum are on the same structures. There most ions with two or more negative charges don't bind their last electrons, which only the basis holds in. CCSD(T) is a composite estimate of its basis limit in a vacuum, with ωB97M-V's solvation energy added: Hartree–Fock in quadruple zeta, MP2's correlation extrapolated from triple and quadruple zeta (both by PySCF), and Psi4's DLPNO-CCSD(T) less its local MP2 in triple zeta, with its normal cut-offs, but for a tight one on pairs and looser ones on triples. The bases are jun-cc-pV(n+d)Z for H, B to F and Al to Cl, cc-pwCVnZ for the d block, and aug-cc-pwCVnZ less its highest diffuse shell for the heavier p block, with core potentials from Cu on. The d block's outer cores and the heavier p block's d shells are correlated, and other cores are frozen. On 14 small reactions of ours, the local approximation was 0.014 eV (0.6% of their mean size) from canonical CCSD(T) on average, and at most 0.04 eV (3%), and bound every complex a little too weakly.", "water": "With outer waters, a water molecule's chemical potential is the step from (H₂O)₁₂ to (H₂O)₁₃, by the means of about 16 searches of each. Without them, it's that of one molecule in the continuum, at 55.34 mol/L.", "properties": "Charges, spins and Wiberg's bond orders are of ωB97M-V's orbitals in SMD, in intrinsic atomic orbitals that are built on the free atoms' Hartree–Fock orbitals. The frontier levels are that calculation's too, where the lowest empty one is often a diffuse state, and the dipole is about the centre of mass.", "tests": "Of 464 species that were searched again with twice the starts, 13 came out over 14 kJ/mol lower with outer waters, which is 2.5 powers of ten in a constant, and 13 as much higher. The largest fall was 25 kJ/mol. Of 925 searches of outer waters on ions that had several, 1 ended over 25 kJ/mol above their middle one, or the lower of two. Such a stray is left out, but wouldn't be noticed in a complex with a ligand, which nearly always has only one. In 189 reactions with no outer waters, ωB97M-V/def2-QZVPPD was 2.9 kJ/mol from the main method on average (4.2% of their free energies' mean size). In 189 reactions with no outer waters, ωB97M-V by Psi4 was 0.9 kJ/mol from the main method on average (1.3% of their free energies' mean size).", "runs": "The runs below include those on rival forms, whose warnings needn't apply to the forms that are used."}, "results": [{"model": "with 12 outer waters", "equation": "[Ge(HO₂)(OH)₃(H₂O)] + H₂O₂ ⇌ [Ge(HO₂)₂(OH)₂(H₂O)] + H₂O", "known_error": "We found too few measured constants of this sort to check it. As a rough guide, this is the check of our binding constants. Against 553 binding constants that were measured, or follow from measured constants, ωB97M-V's values with 12 outer waters were 2.5 powers of ten off on average (50% of their mean size), with a mean error of +1.8.", "scatter": "Independent searches of one solute's outer waters scatter by about 6 kJ/mol, which here is a standard deviation of about 1.5 in the value.", "log₁₀ K of exchange": {"ωB97M-V": -2.6, "PBE0-D3(BJ)": -3.2, "r²SCAN-D4": -3.2, "CCSD(T)": -2.9}, "agreement": "The 4 methods agree in sign, and span 0.6, or 23% of ωB97M-V's value. They share the structures and the model of the water, whose errors aren't in that spread."}, {"model": "with no outer waters", "equation": "[Ge(HO₂)(OH)₃(H₂O)] + H₂O₂ ⇌ [Ge(HO₂)₂(OH)₂(H₂O)] + H₂O", "known_error": "We found too few measured constants of this sort to check it. As a rough guide, this is the check of our binding constants. Against 553 binding constants that were measured, or follow from measured constants, ωB97M-V's values with no outer waters were 9.3 powers of ten off on average (185% of their mean size), with a mean error of +9.3.", "log₁₀ K of exchange": {"ωB97M-V": -3.3, "PBE0-D3(BJ)": -2.8, "r²SCAN-D4": -1.9, "LC-ωPBE-D3(BJ)": -3.5, "CCSD(T)": -3.5}, "agreement": "The 5 methods agree in sign, and span 1.6, or 48% of ωB97M-V's value. They share the structures and the model of the water, whose errors aren't in that spread.", "in_another_continuum": {"ωB97M-V in C-PCM": -2.8}}], "free_energy's_parts_kJ_per_mol": {"ωB97M-V energy in a vacuum": -18.8, "ωB97M-V SMD solvation": 24.2, "B3LYP-D4 nuclear motion, with spin and symmetry": 13.2, "total with no outer waters": 18.6, "ωB97M-V change to the model with outer waters": -3.5, "total with 12 outer waters": 15.1}, "species": [{"species": "[Ge(HO₂)(OH)₃(H₂O)]", "spin": "singlet", "coordination_number": 5, "shape": "trigonal bipyramidal", "opposite_each_other": ["H₂O and O of HO₂"], "bonds_to_the_centre": [{"donor": "O of HO₂", "B3LYP-D4_lengths_Å": [1.856], "ωB97M-V_bond_orders": [0.61]}, {"donor": "OH", "B3LYP-D4_lengths_Å": [1.781, 1.784, 1.787], "ωB97M-V_bond_orders": [0.76, 0.76, 0.75]}, {"donor": "H₂O", "B3LYP-D4_lengths_Å": [2.264], "ωB97M-V_bond_orders": [0.24]}], "ωB97M-V_charges_e": {"Ge": 1.75, "HO₂": -0.55, "OH, on average": -0.46, "H₂O": 0.17}, "the_ligands'_movable_protons_are_on": {"O": 1}, "most_positive_proton": {"on": "O", "ωB97M-V_charge_e": 0.438, "B3LYP-D4_bond_length_Å": 0.972}, "ωB97M-V_levels_eV": {"highest filled": -10.421, "lowest empty": 0.524}, "ωB97M-V_dipole_D": 9.31, "ωB97M-V_SMD_solvation_energy_kJ_per_mol": -135.6, "CCSD_T1_diagnostic": 0.0132, "B3LYP-D4_zero_point_energy_kJ_per_mol": 217.4, "symmetry_number": 3, "searched": {"relaxations by the learned potential": 396, "constitutions ranked by DFT": 24, "forms that DFT began to relax": 8}, "other_forms": [{"form": "[Ge(HO₂)(OH)₃]", "spin": "singlet", "shape": "tetrahedral", "donors": {"O of HO₂": 1, "OH": 3}, "the_ligands'_movable_protons_are_on": {"O": 1}, "free_energy_above_it_with_no_outer_waters_kJ_per_mol": {"ωB97M-V": -17.3, "PBE0-D3(BJ)": -22.0, "r²SCAN-D4": -14.8, "LC-ωPBE-D3(BJ)": -22.9}}], "forms_compared_with_outer_waters": {"about": "Each is from its own search, and as DFT left it. Their free energies are by ωB97M-V and the learned potential's vibrations, and are unsure by about 10 kJ/mol. ", "forms": [{"form": "[Ge(HO₂)(OH)₃(H₂O)]", "spin": "singlet", "shape": "trigonal bipyramidal", "donors": {"O of HO₂": 1, "OH": 3, "H₂O": 1}, "the_ligands'_movable_protons_are_on": {"O": 1}, "free_energy_kJ_per_mol": 0}, {"form": "[Ge(HO₂)(OH)₃]", "spin": "singlet", "shape": "tetrahedral", "donors": {"O of HO₂": 1, "OH": 3}, "the_ligands'_movable_protons_are_on": {"O": 1}, "free_energy_kJ_per_mol": 20}]}, "its_clusters_with_outer_waters": [{"hydrogen_bonds_given_to_the_outer_waters": 5, "hydrogen_bonds_taken_from_them": 5, "ωB97M-V_charge_on_them_e": 0.14, "B3LYP-D4_bonds_to_the_centre_Å": {"O of HO₂": [1.878], "OH": [1.79, 1.794, 1.807], "H₂O": [2.082]}, "ωB97M-V_chemical_potential_less_that_with_no_outer_waters_kJ_per_mol": -2.4}]}, {"species": "H₂O₂", "spin": "singlet", "the_ligands'_movable_protons_are_on": {"O": 2}, "most_positive_proton": {"on": "O", "ωB97M-V_charge_e": 0.427, "B3LYP-D4_bond_length_Å": 0.975}, "ωB97M-V_most_negative_donor's_charge_e": -0.43, "ωB97M-V_levels_eV": {"highest filled": -11.226, "lowest empty": 1.436}, "ωB97M-V_dipole_D": 2.77, "ωB97M-V_SMD_solvation_energy_kJ_per_mol": -37.8, "CCSD_T1_diagnostic": 0.012, "B3LYP-D4_zero_point_energy_kJ_per_mol": 68.7, "symmetry_number": 2, "searched": {"relaxations by the learned potential": 88, "constitutions ranked by DFT": 1, "forms that DFT began to relax": 1}, "its_clusters_with_outer_waters": [{"hydrogen_bonds_given_to_the_outer_waters": 2, "hydrogen_bonds_taken_from_them": 3, "ωB97M-V_charge_on_them_e": 0.06, "ωB97M-V_chemical_potential_less_that_with_no_outer_waters_kJ_per_mol": 17.4}, {"hydrogen_bonds_given_to_the_outer_waters": 2, "hydrogen_bonds_taken_from_them": 3, "ωB97M-V_charge_on_them_e": 0.05, "ωB97M-V_chemical_potential_less_that_with_no_outer_waters_kJ_per_mol": 14.0}, {"hydrogen_bonds_given_to_the_outer_waters": 2, "hydrogen_bonds_taken_from_them": 3, "ωB97M-V_charge_on_them_e": 0.04, "ωB97M-V_chemical_potential_less_that_with_no_outer_waters_kJ_per_mol": 11.1}]}, {"species": "[Ge(HO₂)₂(OH)₂(H₂O)]", "spin": "singlet", "coordination_number": 5, "shape": "trigonal bipyramidal", "opposite_each_other": ["H₂O and O of HO₂"], "bonds_to_the_centre": [{"donor": "O of HO₂", "B3LYP-D4_lengths_Å": [1.849, 1.866], "ωB97M-V_bond_orders": [0.66, 0.6]}, {"donor": "OH", "B3LYP-D4_lengths_Å": [1.782, 1.785], "ωB97M-V_bond_orders": [0.77, 0.76]}, {"donor": "H₂O", "B3LYP-D4_lengths_Å": [2.108], "ωB97M-V_bond_orders": [0.33]}], "ωB97M-V_charges_e": {"Ge": 1.73, "HO₂, on average": -0.51, "H₂O": 0.18, "OH, on average": -0.45}, "the_ligands'_movable_protons_are_on": {"O": 2}, "most_positive_proton": {"on": "O", "ωB97M-V_charge_e": 0.445, "B3LYP-D4_bond_length_Å": 0.974}, "ωB97M-V_levels_eV": {"highest filled": -10.326, "lowest empty": 0.588}, "ωB97M-V_dipole_D": 8.75, "ωB97M-V_SMD_solvation_energy_kJ_per_mol": -118.5, "CCSD_T1_diagnostic": 0.0139, "B3LYP-D4_zero_point_energy_kJ_per_mol": 228.6, "symmetry_number": 1, "searched": {"relaxations by the learned potential": 528, "constitutions ranked by DFT": 35, "forms that DFT began to relax": 15}, "other_forms": [{"form": "[Ge(HO₂)₂(OH)₂]", "spin": "singlet", "shape": "tetrahedral", "donors": {"O of HO₂": 2, "OH": 2}, "the_ligands'_movable_protons_are_on": {"O": 2}, "free_energy_above_it_with_no_outer_waters_kJ_per_mol": {"ωB97M-V": -9.3, "PBE0-D3(BJ)": -10.7, "r²SCAN-D4": -2.1, "LC-ωPBE-D3(BJ)": -14.0}}], "B3LYP-D4_harmonic_wavenumbers_cm⁻¹": "39 68 117 138 187 204 220 231 258 271 276 291 304 307 330 358 416 568 579 648 658 698 787 933 946 956 965 1342 1350 1565 3488 3701 3714 3758 3758 3790", "B3LYP-D4_atoms_Å": "Ge 0.000 0.000 0.000; O 1.677 -1.643 -1.547; O 0.703 -0.580 -1.609; O -0.716 1.491 -0.864; O 0.338 2.439 -1.157; O 0.692 -1.811 0.830; O -1.639 -0.515 0.471; O 1.108 0.783 1.161; H 2.523 -1.159 -1.607; H 0.581 2.215 -2.074; H 1.192 -1.695 1.657; H 1.325 -2.161 0.160; H -1.634 -1.404 0.860; H 1.161 1.735 0.973", "forms_compared_with_outer_waters": {"about": "Each is from its own search, and as DFT left it. Their free energies are by ωB97M-V and the learned potential's vibrations, and are unsure by about 10 kJ/mol. ", "forms": [{"form": "[Ge(HO₂)₂(OH)₂(H₂O)]", "spin": "singlet", "shape": "trigonal bipyramidal", "donors": {"O of HO₂": 2, "H₂O": 1, "OH": 2}, "the_ligands'_movable_protons_are_on": {"O": 2}, "free_energy_kJ_per_mol": 0}, {"form": "[Ge(HO₂)₂(OH)₂]", "spin": "singlet", "shape": "tetrahedral", "donors": {"O of HO₂": 2, "OH": 2}, "the_ligands'_movable_protons_are_on": {"O": 2}, "free_energy_kJ_per_mol": 11}]}, "its_clusters_with_outer_waters": [{"hydrogen_bonds_given_to_the_outer_waters": 6, "hydrogen_bonds_taken_from_them": 6, "ωB97M-V_charge_on_them_e": 0.2, "B3LYP-D4_bonds_to_the_centre_Å": {"O of HO₂": [1.839, 1.9], "OH": [1.782, 1.783], "H₂O": [2.044]}, "ωB97M-V_chemical_potential_less_that_with_no_outer_waters_kJ_per_mol": -0.8}], "the_first_cluster's_B3LYP-D4_atoms_Å": "Ge 0.000 0.000 0.000; O 2.668 -0.297 -0.636; O 1.338 -0.591 -1.114; O -0.832 0.993 -1.390; O 0.080 1.980 -1.920; O 0.806 -1.094 1.527; O -1.423 -1.073 -0.014; O 0.282 1.368 1.109; H 2.985 0.317 -1.366; H 0.426 1.535 -2.746; H 1.513 -0.600 2.020; H 1.151 -2.011 1.311; H -1.302 -1.943 0.451; H -0.003 2.251 0.749; O -1.217 1.598 -5.551; H -1.447 1.073 -6.332; H -1.807 1.263 -4.831; O -0.406 3.797 0.110; H -0.231 3.469 -0.793; H 0.333 4.417 0.311; O 0.991 0.783 -4.145; H 0.295 1.088 -4.776; H 0.817 -0.181 -4.005; O 3.312 1.286 -2.679; H 4.102 0.997 -3.160; H 2.566 1.167 -3.310; O 2.380 0.724 2.739; H 3.243 0.855 2.318; H 1.749 1.255 2.202; O 0.620 -1.866 -3.454; H 1.017 -1.587 -2.603; H -0.334 -1.981 -3.227; O 1.610 -3.548 0.945; H 2.056 -3.998 1.679; H 2.299 -3.426 0.236; O 1.660 5.536 0.772; H 2.373 5.060 1.227; H 2.088 5.917 -0.012; O -1.184 -3.606 0.924; H -1.448 -3.751 1.845; H -0.210 -3.734 0.916; O -2.610 0.623 -3.386; H -2.016 0.801 -2.611; H -3.465 1.018 -3.157; O -2.034 -2.029 -2.603; H -1.847 -1.745 -1.680; H -2.390 -1.211 -3.012; O 3.408 -2.934 -0.967; H 4.328 -3.116 -0.722; H 3.304 -1.957 -0.877"}], "run_times": ["a search by a learned potential (OrbMol-v2, with a cheap continuum), with single points by B3LYP-D4 in C-PCM water in PySCF, 4 runs (3 to 17 atoms): 18 to 189 s each on 8 vCPUs (AMD EPYC, Intel Xeon).", "relaxation of the likeliest forms by B3LYP-D4 in C-PCM water, in PySCF, 5 runs (13 to 17 atoms): 59 to 501 s each on 8 vCPUs (AMD EPYC, Intel Xeon).", "a search by a learned potential (OrbMol-v2, with a cheap continuum), with single points and forces by B3LYP-D4 in C-PCM water in PySCF, 4 runs (14 to 17 atoms): 154 to 342 s each on 8 vCPUs (AMD EPYC, Intel Xeon).", "relaxation of the likeliest forms by B3LYP-D4 in C-PCM water, in PySCF, 2 runs (3 to 4 atoms): 17 to 22 s each on 4 vCPUs (AMD EPYC).", "vibrations by B3LYP-D4 in C-PCM water, in PySCF, 4 runs (3 to 11 atoms): 5 to 272 s each on 4 vCPUs (AMD EPYC, Intel Xeon).", "def2-TZVPD single points in PySCF, in four functionals in SMD water, and in ωB97M-V also in C-PCM and a vacuum, 14 runs (3 to 17 atoms): 11 to 532 s each on 4 vCPUs (AMD EPYC).", "vibrations by B3LYP-D4 in C-PCM water, in PySCF, 2 runs (13 to 14 atoms): 163 to 173 s each on 16 vCPUs (AMD EPYC).", "a search for forms with more bound waters by a learned potential (OrbMol-v2, with a cheap continuum), with single points by B3LYP-D4 in C-PCM water in PySCF, 2 runs (16 to 17 atoms): 45 to 49 s each on 8 vCPUs (AMD EPYC).", "a search of outer waters by a learned potential (OrbMol-v2, with a cheap continuum), 7 runs (40 to 50 atoms): 551 to 1,237 s each on 32 vCPUs (AMD EPYC, Intel Xeon).", "relaxation with outer waters by B3LYP-D4 in C-PCM water, in PySCF, 7 runs (40 to 50 atoms): 251 to 1,319 s each on 16 vCPUs (AMD EPYC, Intel Xeon).", "def2-TZVPD single points in PySCF, in three functionals in SMD water, 4 runs (46 to 50 atoms): 653 to 990 s each on 16 vCPUs (AMD EPYC, Intel Xeon).", "vibrations with outer waters by B3LYP-D4 in C-PCM water, in PySCF, 7 runs (40 to 50 atoms): 796 to 1,868 s each on 32 vCPUs (AMD EPYC, Intel Xeon).", "def2-TZVPD single points in PySCF, in three functionals in SMD water, 3 runs (40 atoms): 822 to 1,223 s each on 8 vCPUs (AMD EPYC)."]}